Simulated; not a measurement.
{"formula": "AgHg2BS4", "space_group": "Pmn2_1", "property": "point defect", "of": {"defect": "S on B's site"}, "method": {"name": "r²SCAN supercell at one k-point, searched from several starting structures in PBEsol, corrected for its size, and set against HSE06's band edges", "program": "VASP 6.6.1, with our DFT code for the band edges and the permittivity, and pydefect 0.10.1 for the correction"}, "notes": ["Charges from +3 to −1 were calculated, in a supercell of 64 atoms whose images lie 12.1 Å apart. There, at one mean-value k-point, away from Γ, VASP relaxed 19 defect structures with PBEsol, and then, with r²SCAN, the best at each charge that the defect held. A relaxation stops, often at its first step in the second functional, once it is predicted to gain under 4 meV more in the first or 8 meV in the second, and that gain is counted. One that runs out of steps may have up to 50 meV left. The size correction (after Kumagai and Oba) uses a static permittivity of 14 to 23 by axis.", "The remaining notes are on the crystal's structure and ground state.", "r²SCAN puts Cu's and Ag's filled d levels too high, so such a compound's gap is typically 0.6 to 1.1 eV too narrow, and can close."], "caution": "Some of these results are doubtful; see the notes after them.", "structure": {"cell": {"a": 7.796, "b": 6.621, "c": 6.456}, "sites": [["Ag", "2a", 0, 0.148, 0], ["Hg", "4b", 0.2432, 0.2992, 0.4694], ["B", "2a", 0, 0.8108, 0.4944], ["S", "2a", 0, 0.0816, 0.6084], ["S", "2a", 0, 0.8099, 0.1947], ["S", "4b", 0.2088, 0.6784, 0.5848]], "relaxed_in": "r²SCAN", "starting_structure": "a calculated one from the Alexandria database"}, "values": {"host_band_gap_eV": 1.64, "stable_charges": [3, 1, 0, -1], "further_charges_may_be_stable": true, "transition_levels": [{"charges": "+3/+1", "above_valence_band_eV": 0.49, "below_conduction_band_eV": 1.15}, {"charges": "+1/0", "above_valence_band_eV": 0.92, "below_conduction_band_eV": 0.73}, {"charges": "0/-1", "above_valence_band_eV": 1.05, "below_conduction_band_eV": 0.59}], "formation_energy_with_fermi_level_at_valence_band_top_eV": {"+3": 0.7, "+2": 1.19, "+1": 1.69, "0": 2.6, "-1": 3.65}, "formation_energy_with_fermi_level_in_mid_gap_eV": 2.51, "growth_for_these_energies": {"favours_the_defect": "most", "chemical_potentials_from_elements_at_0_K_eV": {"S": -0.18, "B": -1.01}, "in_equilibrium_with": ["the phases into which the crystal would decompose, in its place", "solid AgBS₂ (structure by analogy)", "solid BS₂", "solid Ag₃BS₃ (structure by analogy)"]}, "opposite_growth": {"chemical_potentials_from_elements_at_0_K_eV": {"S": -0.47, "B": -0.54}, "in_equilibrium_with": ["the phases into which the crystal would decompose, in its place", "elemental Ag", "solid AgBS₂ (structure by analogy)", "solid B₂S₃ from our own calculations"], "adds_to_formation_energy_eV": 0.77}, "unpaired_electrons": {"+3": 0, "+1": 0, "0": 1, "-1": 0}, "capture_of_a_carrier": {"charge_before": 0, "captures": "hole", "zero_phonon_line_eV": 0.91, "relaxation_energy_eV": 0.42, "mean_phonon_energy_meV": 19, "huang_rhys_factor": null, "classical_barrier_to_nonradiative_capture_eV": 0.14, "emission_peak_if_radiative_eV": 0.49, "emission_width_at_300_K_eV": 0.36}}, "ground_state": {"method": "r²SCAN", "program": "our DFT code", "energy_above_hull_meV_per_atom": 29, "magnetic_order": "none"}, "notes_on_the_results": {"notes": ["Aligned by the mean electrostatic potential, HSE06's valence-band top lies 0.43 eV below r²SCAN's, and its conduction-band bottom 0.23 eV above r²SCAN's, whose gap is 0.98 eV with the supercell's settings. These values leave out spin–orbit coupling, which narrows the ground state's gap by 0.02 eV. Unless it is said below, a deep level stays put while those edges move, so its depth changes by that edge's shift.", "The level (+3/+1) takes more than one electron at once, but there the charge +2 lies 0.00 eV higher, so near that a negative U isn't shown.", "At a charge of +3, it has 4 S at 1.98 to 2.05 Å, where B had 4 S at 1.94 Å. At a charge of +1, it has 3 S at 2.02 to 2.33 Å, where B had 4 S at 1.94 Å (of which 1 S is now 2.66 Å away), and 2 S atoms have moved 0.6 to 0.8 Å away from the defect's site. At a charge of 0, with one unpaired electron and 50% of the atoms' spin on two S, it has 2 S at 2.00 to 2.09 Å, where B had 4 S at 1.94 Å (of which 2 S are now 2.74 to 2.88 Å away), and lies 0.7 Å off the site, and 2 S atoms have moved 0.7 Å away from the defect's site. At a charge of −1, it has 2 S at 2.06 to 2.09 Å, where B had 4 S at 1.94 Å (of which 2 S are now 2.93 to 3.01 Å away), and lies 1.1 Å off the site, and 2 S atoms have moved 0.7 to 0.8 Å away from the defect's site.", "These energies put the crystal 29 meV per atom above its competing phases of other formulas, which is within the functional's error, so it is taken as level with them, which narrows the chemical potentials' range or fixes them.", "At a charge of 0 the defect can capture a hole from the valence-band top, which frees 0.91 eV. The atoms then move, by 19.8 amu^½ Å in mass-weighted distance, and give 0.42 eV to phonons, so the emission peaks at 0.49 eV. Of that relaxation, 0.08 eV is the correction for the cell's size, mostly for the ions' polarisation beyond it. The motion and its forces are only those within the cell. By the forces that set off that motion, the phonons' mean energy is 19 meV, and so the Huang–Rhys factor is 23. That makes the band 0.21 eV wide at half its height in the cold, and 0.36 eV at 300 K. The two states' parabolas cross 0.14 eV up, which is the classical barrier to capture without light. Any error in HSE06's gap passes into these energies. Stiff modes rule the phonons' mean energy, and far softer ones the atoms' motion, so that Huang–Rhys factor can't be trusted. In our tests in GaN, this method's emission peaks were 0.15 to 0.9 eV too low.", "The charge 0 is stable by only 0.07 eV, which is within this method's error, so it may not be stable at all. Only the nearest neighbours are listed, so longer bonds may be left out."], "on_the_method": {"known_error": "This sort of defect wasn't checked systematically, but donors' levels deeper than 0.1 eV were 0.4 eV from measured ones on average, and anion vacancies' 0.6 eV; formation energies were 0.5 eV off for Schottky and Frenkel pairs, nearly all in halides, and a like calculation of neutral oxygen vacancies was 0.8 eV off."}}, "run_times": {"this_property": ["Our DFT code, r²SCAN single point (16 atoms, 36 k-points): 16 s on 4 vCPUs (Intel Xeon 6975P-C).", "Our DFT code, HSE06 single point with band energies (16 atoms, 54 k-points, bands at 2 k-points): 3.2 min on 16 vCPUs (AMD EPYC).", "Our DFT code, r²SCAN single point with band energies (16 atoms, 64 k-points, bands at 4 k-points): 21 s on 4 vCPUs (AMD EPYC).", "Our DFT code, r²SCAN DFPT Γ-point phonons, permittivity and Born charges with their ground state (16 atoms, 72 k-points, 294-point k-mesh for the density and further k-points of its own for the field's response): 2.9 min on 16 vCPUs (AMD EPYC).", "Our DFT code, r²SCAN DFPT Γ-point phonons with their ground state (16 atoms, 256 k-points): 3.3 min on 16 vCPUs (AMD EPYC).", "pydefect, finite-size charge corrections, 22 runs: 2 to 4 s each on 4 vCPUs, summing to 60 s.", "Its runs, timed or not, include those on the perfect crystal, and any on an element, but not those behind its hull of competing phases."]}}